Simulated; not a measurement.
{"material": "amorphous Hf₇₁Ta₁₂Al₁₀Zr₇ oxide", "family": "amorphous high-κ oxides", "design": {"base": "Hf", "second": "Al", "second_percent": 10, "third": "Ta", "third_percent": 12, "fourth": "Zr", "fourth_percent": 7, "nitrogen": 0}, "nominal_atomic_percent": {"Al": 3.32, "Hf": 23.59, "O": 66.78, "Ta": 3.99, "Zr": 2.33}, "method": "One cell of this glass, which learned potentials quenched from the melt and DFT then relaxed. One cell's values scatter about the glass's. Springs kept the hot anions from pairing. So fast a quench leaves more disorder than a real glass has, and the composition may really crystallise or unmix. VASP then calculated the cells in r²SCAN+rVV10 at one k-point, without spin. A cell counts as relaxed if no force is over 0.15 eV/Å. A learned potential proposes how the ions follow a strain or a field, and directions in which it slides are pinned. That can leave one cell's modulus a fifth too high. The moduli are Voigt's averages, an upper bound. Neighbours are counted within 1.32 times the cation's usual distance to its three nearest anions, and their means are over the cations. The mean bond length averages each kind of bond's median. The formation energy is from the elements' crystals and molecules, whose runs had their own cutoff and k-meshes, with no correction. The electrons' responses are plain r²SCAN's. The spectrum is of independent electrons on a finer mesh, with the empty bands raised by HSE06's shift. Tauc's line is fitted where α is 30,000 to 200,000 per cm, and no gap is given where it ends well below the cells' lowest transitions. The index is at 633 nm, from ε∞ in a finite field, with that spectrum's dispersion.", "check_against_measurements": {"summary": "Against measurements on dense films and bulk glasses of oxides and oxynitrides, this method's mean error, and its root-mean-square error in a change, were: density 1% low and 5% (45 cases); Young's modulus 18% low and 21% (29 cases); index 1% high and 3% (34 cases); dielectric constant κ 3% low and 37% (76 cases); Tauc gap 13% low and 23% (31 cases, and 1 with no value). Over amorphous materials of all sorts, they were 1% high and 2% for 50 bond lengths, and 1% high and 13% for 53 coordination numbers. No formation energy or thermal conductivity was compared.", "properties": {"density": {"bar": "met", "least_change_taken_as_resolved": "12%"}, "Young's modulus": {"bar": "missed, with an error in a change of 21% (23% among films), against a bar of 11% and 64% for predicting no change", "least_change_taken_as_resolved": "26%"}, "refractive index": {"bar": "missed, with an error in a change of 4.1% among films, against a bar of 3.5% and 19% for predicting no change", "least_change_taken_as_resolved": "7%"}, "dielectric constant κ": {"bar": "missed, with an error in a change of 37% (45% among films), against a bar of 15% and 90% for predicting no change", "least_change_taken_as_resolved": "57%"}, "Tauc gap": {"bar": "missed, with an error in a change of 23%, against a bar of 9% and 39% for predicting no change", "least_change_taken_as_resolved": "26%"}, "mean bond length": {"bar": "missed, with an error in a change of 2.7% among films, against a bar of 2% and 22% for predicting no change", "least_change_taken_as_resolved": "4%"}, "mean coordination number": {"bar": "missed, with an error in a change of 13% (15% among films), against a bar of 10% and 69% for predicting no change", "least_change_taken_as_resolved": "17%"}}}, "atoms_in_the_cell": {"Al": 4, "Hf": 23, "O": 66, "Ta": 4, "Zr": 2}, "density_g_per_cm3": 8.571, "youngs_modulus_gpa": 131.997, "mean_coordination": 6.273, "mean_bond_length_angstrom": 2.073, "formation_energy_ev_per_atom": -3.583, "static_dielectric_constant": 19.193, "refractive_index": 2.076, "tauc_gap_ev": 4.963, "bulk_modulus_gpa": 88.963, "shear_modulus_gpa": 52.685, "electronic_dielectric_constant": 4.181, "hse06_gap_between_levels_at_gamma_ev": 4.646, "failures": [], "structure_from_the_learned_potential": {"cubic_cell_side_angstrom": 10.691, "positions_angstrom": {"Al": [[5.228, 4.208, 0.13], [9.889, 4.915, 9.915], [2.399, 0.983, 4.871], [3.082, 3.871, 2.136]], "Hf": [[5.345, 3.89, 7.849], [8.537, 10.605, 1.243], [2.052, 6.322, 4.207], [1.629, 6.287, 7.558], [7.147, 4.084, 4.749], [4.759, 10.061, 6.736], [5.52, 9.002, 1.123], [3.19, 0.894, 9.803], [9.885, 7.818, 5.0], [1.326, 9.418, 6.912], [10.595, 7.279, 1.938], [0.41, 2.099, 0.734], [2.882, 6.878, 0.446], [3.148, 3.743, 5.652], [6.282, 0.859, 9.465], [6.832, 9.406, 4.27], [4.87, 7.128, 8.596], [7.231, 6.262, 2.598], [5.052, 6.608, 5.015], [0.294, 9.412, 9.776], [7.796, 6.254, 7.159], [9.787, 0.862, 4.344], [8.048, 3.143, 1.654]], "O": [[5.623, 6.041, 7.043], [9.623, 3.476, 0.234], [1.674, 2.142, 6.097], [9.849, 2.961, 7.986], [6.923, 7.234, 0.812], [8.564, 10.316, 3.354], [7.14, 9.691, 0.011], [7.608, 4.214, 6.898], [4.663, 7.699, 10.519], [1.169, 7.987, 0.269], [8.66, 0.626, 6.129], [1.577, 2.253, 9.666], [9.379, 8.671, 0.782], [6.435, 10.061, 7.937], [8.113, 8.73, 5.796], [3.479, 0.025, 3.464], [8.752, 7.564, 3.172], [9.634, 6.702, 6.613], [0.919, 7.98, 8.295], [3.388, 8.734, 1.597], [4.751, 10.659, 0.039], [2.988, 6.353, 9.098], [3.373, 3.593, 7.712], [5.704, 5.325, 3.51], [9.235, 8.581, 9.001], [1.304, 7.592, 5.807], [3.809, 2.053, 4.691], [5.558, 8.483, 5.584], [7.325, 6.131, 5.1], [6.498, 2.232, 7.788], [10.121, 0.324, 0.097], [5.263, 3.873, 5.723], [3.832, 8.484, 7.579], [3.797, 4.957, 0.908], [6.021, 10.561, 2.508], [10.536, 10.36, 7.907], [3.593, 7.404, 3.895], [0.066, 6.398, 3.821], [1.769, 6.294, 2.041], [7.4, 1.52, 0.558], [0.746, 8.901, 2.897], [2.819, 4.467, 3.782], [1.546, 3.24, 1.704], [1.255, 4.627, 6.384], [1.916, 0.454, 0.934], [8.28, 0.919, 8.64], [5.053, 2.666, 9.898], [2.071, 10.18, 9.041], [6.067, 8.031, 3.001], [8.344, 4.586, 3.089], [5.788, 0.3, 5.053], [9.547, 1.713, 2.293], [5.481, 5.187, 9.367], [0.657, 4.987, 8.928], [1.044, 0.795, 3.737], [6.705, 2.503, 3.337], [4.356, 0.767, 8.215], [4.266, 2.504, 2.102], [2.834, 10.399, 6.0], [10.593, 9.744, 5.385], [8.573, 5.738, 9.07], [6.974, 7.547, 8.664], [3.306, 5.874, 5.963], [9.568, 6.167, 0.513], [8.762, 2.726, 5.177], [6.72, 4.476, 1.037]], "Ta": [[2.195, 9.962, 2.362], [8.349, 2.285, 7.141], [8.27, 7.423, 10.19], [5.133, 1.399, 3.355]], "Zr": [[1.137, 3.143, 7.829], [8.478, 9.843, 7.55]]}}, "structure_relaxed_by_dft": {"cubic_cell_side_angstrom": 10.616, "positions_angstrom": {"Al": [[5.177, 4.194, 0.129], [9.759, 4.884, 9.82], [2.4, 0.972, 4.738], [3.082, 3.818, 2.106]], "Hf": [[5.303, 3.887, 7.777], [8.399, 10.51, 1.317], [2.016, 6.286, 4.142], [1.492, 6.272, 7.471], [7.107, 4.046, 4.732], [4.753, 10.023, 6.657], [5.442, 8.901, 1.127], [3.232, 0.996, 9.752], [9.893, 7.797, 4.99], [1.413, 9.411, 6.902], [10.461, 7.199, 1.953], [0.362, 2.049, 0.722], [2.82, 6.825, 0.397], [3.118, 3.7, 5.574], [6.25, 0.845, 9.41], [6.868, 9.255, 4.262], [4.798, 7.099, 8.478], [7.162, 6.196, 2.585], [4.998, 6.576, 4.966], [0.419, 9.49, 9.736], [7.779, 6.295, 7.066], [9.76, 0.88, 4.375], [7.995, 3.117, 1.647]], "O": [[5.586, 5.98, 6.977], [9.545, 3.456, 0.236], [1.61, 2.094, 5.958], [9.764, 2.978, 7.987], [6.788, 7.174, 0.813], [8.569, 10.227, 3.437], [7.079, 9.576, 10.585], [7.561, 4.21, 6.84], [4.586, 7.676, 10.378], [1.115, 7.987, 0.329], [8.583, 0.6, 6.12], [1.539, 2.25, 9.611], [9.201, 8.601, 0.94], [6.398, 10.018, 7.877], [8.121, 8.556, 5.872], [3.518, 0.011, 3.278], [8.638, 7.545, 3.243], [9.698, 6.594, 6.612], [0.948, 7.998, 8.278], [3.367, 8.596, 1.588], [4.712, 10.601, 0.084], [2.926, 6.32, 8.978], [3.322, 3.533, 7.64], [5.641, 5.249, 3.487], [9.254, 8.574, 9.05], [1.315, 7.576, 5.757], [3.805, 2.035, 4.575], [5.599, 8.402, 5.616], [7.27, 6.092, 5.035], [6.456, 2.236, 7.769], [9.941, 0.326, 0.111], [5.22, 3.817, 5.68], [3.743, 8.464, 7.465], [3.747, 4.942, 0.892], [6.16, 10.436, 2.452], [10.507, 10.364, 7.88], [3.54, 7.429, 3.9], [0.016, 6.293, 3.823], [1.708, 6.216, 2.001], [7.3, 1.52, 0.563], [0.758, 8.72, 3.02], [2.811, 4.445, 3.721], [1.586, 3.083, 1.72], [1.222, 4.57, 6.3], [1.793, 0.274, 0.798], [8.24, 0.929, 8.631], [4.944, 2.652, 9.834], [2.135, 10.198, 8.882], [5.983, 7.934, 3.035], [8.3, 4.555, 3.075], [5.775, 0.263, 4.966], [9.457, 1.691, 2.31], [5.417, 5.181, 9.302], [0.62, 4.961, 8.866], [1.08, 0.7, 3.587], [6.692, 2.462, 3.325], [4.348, 0.79, 8.146], [4.313, 2.498, 2.022], [2.876, 10.342, 5.855], [10.567, 9.749, 5.393], [8.464, 5.741, 8.991], [6.935, 7.577, 8.554], [3.266, 5.813, 5.892], [9.439, 6.125, 0.516], [8.735, 2.702, 5.154], [6.668, 4.456, 1.03]], "Ta": [[2.124, 9.82, 2.33], [8.295, 2.277, 7.118], [8.169, 7.437, 10.144], [5.142, 1.338, 3.273]], "Zr": [[1.129, 3.115, 7.754], [8.451, 9.769, 7.585]]}}, "run_times": ["melt and quench on the learned potential PET-MAD-S 1.6 (with VASP's single points, to correct its pressure), 6 runs (99 to 102 atoms): 4,943 to 7,853 s each on 4 vCPUs (AMD EPYC, Intel Xeon).", "r²SCAN+rVV10 relaxation in VASP, 6 runs (99 to 102 atoms): 320 to 945 s each on 16 vCPUs (AMD EPYC, Intel Xeon).", "r²SCAN response to a field in VASP, 4 runs (99 to 102 atoms): 1,282 to 1,890 s each on 16 vCPUs (AMD EPYC).", "r²SCAN+rVV10 force constants in VASP, 4 runs (99 to 102 atoms): 524 to 730 s each on 16 vCPUs (AMD EPYC, Intel Xeon).", "r²SCAN+rVV10 elastic constants in VASP, 6 runs (99 to 102 atoms): 783 to 1,271 s each on 16 vCPUs (AMD EPYC, Intel Xeon).", "HSE06 levels in VASP, 4 runs (99 to 102 atoms): 215 to 386 s each on 16 vCPUs (AMD EPYC).", "r²SCAN optical spectrum in VASP, 4 runs (99 to 102 atoms): 585 to 739 s each on 16 vCPUs (AMD EPYC, Intel Xeon)."]}